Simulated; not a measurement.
{"formula": "CaPdF6", "space_group": "P-31c", "property": "band gap", "method": {"name": "HSE06, without phonons or spin–orbit coupling, but for the values that name the coupling", "program": "dft", "known_error": "We have no test on such crystals, and in our tests on nine compounds of Pd, Pt or Ir without moments, none an oxide, fluoride or chloride, HSE06 missed the measured gap by 0.3 eV on average, either way."}, "notes": ["If this gap lies between the filled and the empty d levels of Pd, excitations within that shell can absorb light far below it."], "values": {"band_gap_eV": 4.39, "gap_type": "direct", "valence_top_at": "M", "conduction_bottom_at": "M", "least_direct_gap_eV": 4.39, "band_gap_with_spin_orbit_eV": 4.38}, "structure": {"cell": {"a": 5.138, "c": 9.857}, "sites": [["Ca", "2c", "1/3", "2/3", 0.25], ["Pd", "2b", 0, 0, 0], ["F", "12i", 0.0085, 0.3055, 0.6139]], "relaxed_in": "r²SCAN", "starting_structure": "a calculated one from the Alexandria database"}, "ground_state": {"method": "r²SCAN", "program": "dft", "energy_above_hull_meV_per_atom": 0, "band_gap_eV": 2.59, "magnetic_order": "none"}, "notes_on_the_results": {"notes": ["The gap with spin–orbit coupling is HSE06's, less the 0.01 eV that the coupling takes from the gap in r²SCAN on this structure."]}, "run_times": {"this_property": ["HSE06 single point with band energies (16 atoms, 48 k-points, bands at 2 k-points): 24 s on 16 vCPUs (AMD EPYC).", "r²SCAN+SOC single point with band energies (16 atoms, 48 k-points, with a search for the band edges over many further k-points): 14 s on 16 vCPUs (AMD EPYC).", "Together these used 10 vCPU-minutes.", "Of these, the runs added for a study of the band edges with spin–orbit coupling (methods run: r²SCAN+SOC) used 3.7 vCPU-minutes.", "A calculation may also rest on runs that weren't added for it."]}}